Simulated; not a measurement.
{"formula": "SiP2", "space_group": "Pa-3", "property": "pair of antisites", "of": {"defect": "P and Si on each other's sites", "charge": 0}, "method": {"name": "r²SCAN supercell, relaxed in a fixed cell", "program": "dft", "known_error": "It wasn't checked against measurement; in our tests larger cells changed it by up to 0.52 eV, and may change it by more where the two atoms aren't neighbours or leave their sites."}, "notes": ["Two nearby atoms of unlike elements, from among P and Si, were exchanged in a supercell of 48 atoms that repeats every 9.9 Å, and all atoms were relaxed in the fixed cell.", "The remaining notes are on the crystal's structure and ground state.", "A real form can lie above another if it is made at high pressure or temperature. DFT can also misrank two forms, as r²SCAN puts rutile above anatase, and hcp Co above bcc."], "caution": "Some of these results are doubtful; see the notes after them.", "values": {"energy_to_exchange_two_nearby_atoms_eV": 1.91}, "structure": {"cell": {"a": 5.725}, "sites": [["Si", "4a", 0, 0, 0], ["P", "8c", 0.3914, 0.3914, 0.3914]], "relaxed_in": "r²SCAN", "starting_structure": "a measured one from the Crystallography Open Database"}, "ground_state": {"method": "r²SCAN", "program": "dft", "energy_above_hull_meV_per_atom": 14, "magnetic_order": "none"}, "notes_on_the_results": {"notes": ["The pair is P–Si (2.41 Å), whose exchange takes 1.91 eV.", "The mean distance to the atoms that were nearest to each site goes from 2.34 to 2.34 Å with Si on P's site (2 P and 2 Si, which end at 2.21 to 2.39 Å) and from 2.41 to 2.42 Å with P on Si's site (1 Si and 5 P).", "A learned potential (PET-OMat) gave DFT its first guess, and found no other low minimum by pushing the atoms around this pair, leaving aside any in which it goes back. The relaxation kept any symmetry that the pair has, which may be all that stops its atoms from going back.", "The remaining notes are on the crystal's structure and ground state.", "The crystal lies 14 meV per atom above another structure of this formula, one from the Materials Project in space group Pbam, whose strongest bonds, judged by their lengths, form layers."]}, "run_times": {"this_property": ["The learned potential PET-OMat, relaxations of a supercell with an antisite pair (48 atoms, 1 defect position): 21 s on 16 vCPUs (AMD EPYC).", "r²SCAN relaxation in a fixed cell, 2 runs (48 atoms, 3×3×3 k-mesh, 4 steps): 19 to 23 s each on 16 vCPUs (AMD EPYC).", "r²SCAN single point, 2 runs (12 atoms): 5 s (108 k-points) and 13 s (864 k-points) on 4 vCPUs (AMD EPYC).", "r²SCAN single point (48 atoms, 6×6×6 k-mesh): 93 s on 16 vCPUs (AMD EPYC).", "Together these used 43 vCPU-minutes.", "Its runs, timed or not, include those on the perfect crystal."]}}